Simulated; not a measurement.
{"formula": "Sr4Zr3O10", "space_group": "Pbca", "property": "refractive index and optical absorption", "method": {"name": "r²SCAN by independent particles, moved to HSE06's gap, without excitons, local fields, phonons or spin–orbit coupling", "program": "dft", "known_error": "In our tests on 54 crystals with direct gaps over 1.2 eV, it missed the refractive index measured below the gap by 3% on average, while Abbe numbers were about a quarter too high, and absorption near the edge was often only half the measured."}, "notes": ["The remaining notes are on the crystal's structure and ground state.", "The gap in r²SCAN is typically 20 to 30% too narrow, by our tests."], "caution": "The crystal's structure or ground state is in some doubt; see the notes after the results.", "values": {"refractive_index_at_long_wavelengths": 1.95, "electronic_permittivity": 3.79, "refractive_index_at_589_nm": 1.98, "refractive_index_at_589_nm_by_polarisation": {"along a": 1.99, "along b": 1.97, "along c": 1.99}, "birefringence_at_long_wavelengths": 0.016, "birefringence_at_589_nm": 0.017, "abbe_number": 38, "onset_of_direct_absorption_at_1_per_μm_eV": 5.56, "onset_above_band_gap_eV": 0.26, "onset_of_direct_absorption_at_10_per_μm_eV": 5.92, "direct_absorption_at_589_nm_per_μm": 0, "efficiency_of_an_ideal_solar_cell_0.5_μm_thick_by_direct_absorption_percent": 0.0}, "structure": {"cell": {"a": 5.817, "b": 5.832, "c": 29.125}, "sites": [["Sr", "8c", 0.0047, 0.0291, 0.4299], ["Sr", "8c", 0.0099, 0.5289, 0.794], ["Zr", "4a", 0, 0, 0], ["Zr", "8c", 0.0014, -0.0013, 0.1417], ["O", "8c", 0.0629, 0.5197, 0.288], ["O", "8c", 0.0717, 0.5177, 0.5704], ["O", "8c", 0.2133, 0.7132, 0.9894], ["O", "8c", 0.2137, 0.7138, 0.1506], ["O", "8c", 0.2149, 0.7146, 0.8689]], "relaxed_in": "r²SCAN", "starting_structure": "a calculated one from the Materials Project"}, "ground_state": {"method": "r²SCAN", "program": "dft", "energy_above_hull_meV_per_atom": 5, "magnetic_order": "none"}, "notes_on_the_results": {"notes": ["Every transition is moved up by 1.04 eV, which makes the least direct gap 5.36 eV, as in HSE06. The band gap in HSE06 is 5.30 eV, and without phonons nothing is absorbed between the two.", "The transition across r²SCAN's least direct gap, at Γ, is forbidden or nearly so: its Kane energy 2|p|²/m is under 0.01 eV. The first transition at that point whose mean Kane energy is 1 eV or more lies 0.24 eV higher.", "Some polarisation reaches 1 per μm at 5.52 eV, and at 5.64 eV all of them do, a spread of 0.13 eV. By axis, it is first reached at 5.56 eV along a, 5.52 eV along b and 5.64 eV along c.", "Up to 12 eV, the mean ε₂, smoothed, has peaks of 5.5 at 7.6 eV, 5.0 at 9.9 eV and 4.6 at 11.6 eV.", "The onsets share the error of HSE06's gap. In our tests on crystals other than halides to which it gave 4 to 6 eV, HSE06 missed 14 measured band gaps by 0.4 eV on average, nearly always too narrow, and 28 edges of absorption by as much, either way.", "The remaining notes are on the crystal's structure and ground state.", "Learned potentials relaxed some other structures of this formula and put them higher, and DFT didn't calculate them, so one may still be lower."]}, "run_times": {"this_property": ["HSE06 single point with band energies (68 atoms, 9 k-points, bands at 9 k-points): 1.9 min on 32 vCPUs (AMD EPYC).", "r²SCAN single point with independent-particle optics, 2 runs (68 atoms, 25 k-points): 65 s (1 k-point for the optics, 258 empty bands) and 41 min (347 empty bands) on 16 vCPUs (AMD EPYC).", "Together these used 12 vCPU-hours."]}}